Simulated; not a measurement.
{"formula": "Hf2Zn2In", "space_group": "P4/mbm", "property": "plasma frequency and Fermi velocity", "method": {"name": "r²SCAN", "program": "The DFT code and BoltzTraP2 26.3.1", "known_error": "In our tests on 28 metals, its plasma frequencies missed the measured ones by 13% in the median and were mostly too high, most of all in the magnets Fe and FeSn, at 1.7 and 2.6 times the measured."}, "notes": ["BoltzTraP2 interpolated the bands from 120 irreducible k-points. The sums over the Fermi surface are at 300 K, without spin–orbit coupling. The plasma frequency is Drude's, unscreened. All electrons are taken to have one mean free path λ, which isn't calculated. Correlations that make electrons heavier are left out."], "values": {"plasma_frequency_eV": 3.27, "rms_fermi_velocity_1e5_m_per_s": 4.01, "resistivity_times_mean_free_path_1e-16_ohm_m2": 19.5, "lowest_plasma_frequency_eV": 2.99, "highest_plasma_frequency_eV": 3.78, "resistivity_times_mean_free_path_along_best_axis_1e-16_ohm_m2": 13.5, "resistivity_times_mean_free_path_along_worst_axis_1e-16_ohm_m2": 24.9}, "structure": {"cell": {"a": 6.708, "c": 4.114}, "sites": [["Hf", "4g", 0.1663, 0.6663, 0], ["Zn", "4h", 0.3726, 0.8726, 0.5], ["In", "2b", 0, 0, 0.5]], "relaxed_in": "r²SCAN", "starting_structure": "a calculated one from the Alexandria database"}, "ground_state": {"method": "r²SCAN", "program": "dft", "energy_above_hull_meV_per_atom": 16, "magnetic_order": "none"}, "notes_on_the_results": {"notes": ["The plasma frequency is 2.99 eV in the ab plane and 3.78 along c, with a root mean square of 3.27. On their own k-mesh, these sums have 0.47 states per eV and atom at the Fermi level.", "The resistivity times λ is 24.9 × 10⁻¹⁶ Ω m² in the ab plane and 13.5 along c, with a harmonic mean of 19.5.", "The remaining notes are on the crystal's structure and ground state.", "The crystal lies 16 meV per atom above another structure of this formula, one from OQMD in space group Cmmm."]}, "run_times": {"this_property": ["r²SCAN single point with band energies (10 atoms, 250 k-points, bands at 54 k-points): 13 s on 4 vCPUs (AMD EPYC).", "r²SCAN single point with band energies, 2 runs (10 atoms, 250 k-points): 9 s (bands at 120 k-points) and 11 s (bands at 320 k-points) on 16 vCPUs (AMD EPYC).", "BoltzTraP2, band interpolation and Boltzmann transport, 2 runs (10 atoms, 7 bands): 4 s (54 irreducible k-points) and 4 s (120 irreducible k-points) on 4 vCPUs (AMD EPYC).", "Together these used 6.7 vCPU-minutes."]}}